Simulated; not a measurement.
{"formula": "LaFeO3", "space_group": "Pnma", "property": "the band gap in LAK, TASK, mTASK or HLE17, semilocal stand-ins for a hybrid", "method": {"name": "a meta-GGA made for gaps, starting from the crystal as relaxed in r²SCAN+U (U = 2.5 eV on Fe)", "program": "VASP 6.6.1", "settings": {"functional": "mTASK"}, "in_general": "Each meta-GGA is self-consistent on the ground state's structure and magnetic order, without spin–orbit coupling. Against measured gaps, our mean signed errors for s–p semiconductors and for insulators over 4.5 eV were: TASK +0.1 and −0.5 eV, mTASK +0.4 and +0.5, LAK −0.2 and −2.4, HLE17 −0.3 and −1.7, and r²SCAN −0.6 and −2.5. All were low for oxides with empty d shells, and TASK averaged −0.7 in oxides and fluorides. VASP gives the levels, and our own scripts find the band edges. Any check in GPAW calls Libxc through a wrapper of our own for LAK and HLE17, and makes some of its PAW files afresh."}, "values": {"band_gap_in_mTASK_in_eV": null, "excess_of_the_least_direct_gap_over_the_band_gap_in_mTASK_in_eV": null}, "structure": {"cell": {"a": 5.588, "b": 7.869, "c": 5.557}, "sites": [["La", "4c", 0.0328, 0.25, 0.4928], ["Fe", "4a", 0, 0, 0], ["O", "4c", 0.4838, 0.25, 0.5769], ["O", "8d", 0.2154, 0.541, 0.716]], "relaxed_in": "r²SCAN+U (U = 2.5 eV on Fe)", "starting_structure": "a measured one from the Crystallography Open Database"}, "notes_on_the_results": {"notes": ["Band gap in mTASK, by VASP, on the structure and in the magnetic order that r²SCAN+U gave: not settled, since its levels did not come out the same twice. On its self-consistent mesh alone it had a gap of 3.11 eV, which can't be trusted and isn't counted."]}, "run_times": {"this_calculation": ["VASP, mTASK ground state and band-edge search, including its r²SCAN start, with its SCF unconverged (20 atoms, 36 k-points, spin-polarised): 2.7 h on 16 vCPUs (AMD EPYC)."]}}